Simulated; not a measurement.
{"step": "Mo(HBr)NBr* → MoNBr* + HBr*", "face": "β-Mo₂N(001)", "about": "Part of a network of reactions for the thermal atomic layer deposition of Mo2N on itself. The slab was cut from the crystal at rev-vdW-DF2's lattice (a = 4.244, c = 7.987 Å), and is 10.3 Å thick, with its lowest 67% of atoms held and Mo and N outermost. In rev-vdW-DF2 it had the lowest surface energy of 12 endings with the film's own formula, of 8 low-index faces that aren't polar, each in its smallest cell. In rev-vdW-DF2's tests of this slab with Cl, CO and an adatom, a finer k-mesh than the energies' moved an energy of adsorption by up to 0.03 eV (1.3%), a wider cell (where the site was the same) by 0.01 eV (0.4%), and more held layers by 0.01 eV (0.6%), where the percentages are of those energies' mean size. In rev-vdW-DF2 3.5% of the bulk crystal's phonon modes are imaginary, down to 125i cm⁻¹, so it may distort, though this slab didn't. By that functional's static energies this ending would take up more N wherever the film is stable, so a lone fragment here binds to a face that would probably be partly covered. Vibrations are taken on a rigid slab, so by the reduced mass the stretch of a bond to one of its N, other than H's, can be a quarter or more too low. The film is taken to be this form of the crystal, though it may grow in another, or be amorphous.", "method": "Plane-wave PAW DFT in our DFT code. rev-vdW-DF2 made the structures and vibrations, from starts that learned potentials proposed, and r²SCAN+rVV10, optB88-vdW and RPBE are single points on those structures. optB88-vdW is close kin to rev-vdW-DF2, so their agreement shows little, and RPBE has no dispersion, so it binds large fragments too weakly. A star marks what is adsorbed. Each fragment is alone in its cell on a clean face, where a film that grows is crowded and rough. Energies are electronic, with no zero-point energy unless they say so. The slab is Mo72N36, with its lowest 72 atoms held, in a cell of 1.08 nm² by 27.5 Å, with a dipole correction. Its k-mesh is 2×2 shifted for structures and 3×3 shifted for energies, which are extrapolated from a Gaussian smearing of 0.2 eV. Each energy had a search for lower electronic states. rev-vdW-DF2's also tested for a magnet, and the other methods have spin only where it found one. Wavenumbers are with the slab held still, so by the reduced mass the stretch of a bond to one of its atoms is too low, by up to about half where that atom is much the lighter. Reactants and products are each at their lowest found, and apart, from runs that aren't among those timed here. Atoms count as bonded within 1.22 times the sum of their covalent radii plus 0.1 Å, and hollows of different stacking aren't told apart.", "search": "The learned potential PET-MAD began 18 scans and 40 guesses with the bonds half made, and refined the lowest, which it also tried at 24 other places. Another learned potential climbed from 32 copies of the lowest tops. DFT tried 3 of the lowest paths, and a lower one may exist. Moves between sites and conformers are taken to be faster than the step. One calculator jumped between all these structures, which is the likely cause of any warning on its trajectory's energy.", "known_errors": ["Against 15 barriers of small molecules on Ru, Rh, Ir and NiAl, derived from measurements (three are those of functionals that match molecular beams, one of them RPBE), the mean absolute error was 0.41 eV (46% of the mean size) in rev-vdW-DF2, 0.50 (55%) in r²SCAN+rVV10, 0.35 (39%) in optB88-vdW and 0.16 (18%) in RPBE. On average rev-vdW-DF2 put the 7 from the gas 0.56 eV (77%) too low, the 5 splittings on the surface 0.29 eV (31%) too low and the 3 recombinations 0.28 eV (22%) too high. In rev-vdW-DF2, 29 differences between them of over 0.2 eV (0.87 on average) were 58% off, and 86% had the right sign. So rev-vdW-DF2 missed our pass mark (0.2 eV and 25%, with differences under 50% off and 85% right in sign). RPBE met it. Trends between faces are barely tested. No measured case had a halogen, a precursor or a large ligand, or was on Mo or a silicide.", "In all 26 whole reactions that were checked against tabulated enthalpies (of metal halides, carbonyls and RuO₄), all four methods put the way from the gaseous precursor to the film too far uphill, by a mean 1.6 to 1.9 eV a molecule (47% to 57% of the mean size). Their spread doesn't show this error, and how it's shared among the steps is unknown.", "A random 162 steps were searched again on PET-MAD alone, about three times as hard and from another seed. In rev-vdW-DF2 its top was over 0.1 eV lower (about 14% of a typical barrier) in 24, and that much higher in 11. Only 10 of the lower ones were converged saddles that lead to the products, and those were at most 0.5 eV lower.", "As a test of the program alone, VASP made r²SCAN+rVV10 single points on the same structures for 1099 steps of smaller fragments without spin. Its barriers differed from our DFT code's by a mean 0.004 eV (0.6% of their mean size), and by at most 0.03."], "outcome": "The top is a saddle that was converged on DFT's forces, with a negative curvature along its mode. DFT relaxations from its two sides gave the structures before and after it. Those could stop at 0.05 eV/Å, so either may be a shelf and no true minimum.", "top_above_the_reactants_eV": {"rev-vdW-DF2": 0.23, "r²SCAN+rVV10": 0.24, "optB88-vdW": 0.22, "RPBE": 0.39, "range": "0.17 eV, 63% of their mean size (0.02 eV without RPBE)"}, "reaction_energy_eV": {"rev-vdW-DF2": -0.19, "r²SCAN+rVV10": -0.17, "optB88-vdW": -0.19, "RPBE": -0.24, "range": "0.07 eV, 35% of their mean size (0.02 eV without RPBE)", "signs": "agree"}, "rates": {"about": "By transition-state theory, at kT/h over the highest in free energy of the top and the two sides, with no tunnelling, diffusion or count of equivalent paths. Where two fragments meet, a constant is per site, and is to be multiplied by both coverages. The adsorbate's atoms vibrate harmonically on a rigid slab, with imaginary modes and those under 50 cm⁻¹ raised to that, which understates the entropy of what is loosely bound.", "°C": [200, 300, 400], "forward": {"rev-vdW-DF2_zero_point_change_to_the_top_eV": -0.02, "rev-vdW-DF2_prefactor_over_the_top_at_300_°C_per_s": "2.9e+12", "log10_rate_constant_per_s": {"rev-vdW-DF2": [10.2, 10.6, 10.9], "r²SCAN+rVV10": [10.1, 10.5, 10.8], "optB88-vdW": [10.4, 10.7, 11.0], "RPBE": [8.5, 9.2, 9.7], "range": [1.9, 1.5, 1.3], "range_without_RPBE": [0.3, 0.2, 0.2]}}, "backward": {"rev-vdW-DF2_zero_point_change_to_the_top_eV": -0.02, "rev-vdW-DF2_prefactor_over_the_top_at_300_°C_per_s": "1.7e+12", "log10_rate_constant_per_s": {"rev-vdW-DF2": [7.9, 8.7, 9.2], "r²SCAN+rVV10": [8.0, 8.7, 9.3], "optB88-vdW": [8.0, 8.8, 9.3], "RPBE": [5.7, 6.8, 7.6], "range": [2.3, 2.0, 1.7], "range_without_RPBE": [0.1, 0.1, 0.1]}}}, "in_rev-vdW-DF2": {"apart": {"Mo(HBr)NBr*": "Mo to 4 Mo; Br to 1 Mo; N to 2 Mo", "MoNBr*": "Mo to 4 Mo; Br to 1 Mo; N to 1 Mo", "HBr*": "Br to 1 Mo"}, "along_the_path": {"before": {"eV_against_the_top_on_the_structures_mesh": -0.24, "parting_Mo1–Br2_Å": 2.63, "bonded": "Mo to 4 Mo; Br to 1 Mo; N to 2 Mo"}, "top": {"eV_against_the_top_on_the_structures_mesh": 0.0, "parting_Mo1–Br2_Å": 3.1, "bonded": "Mo to 4 Mo; Br to 1 Mo (×2); N to 2 Mo"}, "after": {"eV_against_the_top_on_the_structures_mesh": -0.07, "parting_Mo1–Br2_Å": 3.84, "bonded": "Mo to 4 Mo; Br to 1 Mo (×2); N to 2 Mo"}}, "at_the_top": {"bonds_to_the_slab_Å": {"Mo1–Mo(s)": [2.44, 2.6, 3.03, 3.19], "Br2–Mo(s)": [3.05], "Br4–Mo(s)": [2.68], "N5–Mo(s)": [2.08, 2.13]}, "own_bonds_Å": {"Mo1–Br2": 3.1, "Br2–H3": 1.5, "Mo1–Br4": 2.65, "Mo1–N5": 1.81}, "bader_charge_e": -0.95, "bader_charges_e": {"Mo1": 0.87, "Br2": -0.19, "H3": 0.07, "Br4": -0.55, "N5": -1.16}, "work_function_eV": {"clean": 4.15, "with_it": 3.95}, "d_band_centre_of_the_bonded_atoms_when_clean_eV": -0.31, "largest_move_of_a_slab_atom_Å": 0.23, "wavenumbers_cm-1": "43i 42 52 72 82 122 132 169 206 292 326 396 430 740 1941", "structure_Å": "Mo1 0.00 0.00 1.55; Br2 -2.50 -1.57 2.51; H3 -3.24 -1.00 3.69; Br4 -1.45 2.07 2.33; N5 1.80 0.08 1.34; Mo(s) -0.73 -1.37 -0.34; Mo(s) 2.22 1.48 -0.21; Mo(s) -0.71 1.76 -0.23; Mo(s) 2.13 -1.29 -0.18; Mo(s) -3.76 -1.41 -0.26"}}, "run_times": ["a search for a fragment's poses with the learned potential PET-MAD (113 atoms): 829 s on 16 vCPUs (Intel Xeon).", "a search for a step's saddles with the learned potential PET-MAD (113 atoms): 2,908 s on 16 vCPUs (Intel Xeon).", "rev-vdW-DF2 search for a saddle and its ends in our DFT code, with the learned potential PET-MAD choosing the steps, 2 runs (113 atoms): 1,152 to 1,272 s each on 16 vCPUs (AMD EPYC, Intel Xeon).", "rev-vdW-DF2 relaxation of a slab in our DFT code (108 atoms): 56 s on 16 vCPUs (AMD EPYC).", "rev-vdW-DF2 single point on a slab in our DFT code, with a search for lower electronic states, 3 runs (108 to 113 atoms): 31 to 1,487 s each on 16 vCPUs (AMD EPYC, Intel Xeon).", "r²SCAN+rVV10 single point on a slab in our DFT code, with a search for lower electronic states, 2 runs (108 to 113 atoms): 227 to 353 s each on 16 vCPUs (AMD EPYC).", "optB88-vdW single point on a slab in our DFT code, with a search for lower electronic states, 2 runs (108 to 113 atoms): 95 to 154 s each on 16 vCPUs (Intel Xeon).", "RPBE single point on a slab in our DFT code, with a search for lower electronic states, 2 runs (108 to 113 atoms): 76 to 122 s each on 16 vCPUs (AMD EPYC, Intel Xeon).", "searches for saddles and their ends with a learned potential, and not DFT (113 atoms): 24 s on one shared H100.", "rev-vdW-DF2 force constants of an adsorbate by finite differences in our DFT code (113 atoms): 591 s on 16 vCPUs (AMD EPYC)."]}